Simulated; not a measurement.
{"formula": "K3NdAs2S8", "space_group": "C2/c", "property": "lattice thermal conductivity", "of": {"temperature_K": 600}, "method": {"name": "the phonons' Boltzmann equation with three-phonon, four-phonon and isotope scattering, and wave-like tunnelling between branches, on forces from r²SCAN+rVV10", "program": "Our DFT code, phono3py 4.13 and FourPhonon 1.3, with our own scripts for the force constants", "known_error": "In our tests near 300 K, some in PBEsol, crystals that were too anharmonic for this method or had imaginary modes came out at 0.3 to 4 times the measured value."}, "notes": ["An element's sites are numbered in the order in which the structure lists them.", "Wavevectors q are in the reciprocal axes of the conventional cell. After ≡ comes the shortest equivalent one.", "Our tests of these vibrations against measurement had no crystal with a partly filled 4f shell in the core.", "The remaining notes are on the crystal's structure and ground state.", "Nd is calculated as trivalent, with its 4f electrons held in the core, so their moment and levels are left out. Its PAW file is pslibrary's, regenerated with an added f projector that was set by agreement with VASP.", "The gap in r²SCAN+rVV10 is typically 20 to 30% too narrow, by our tests."], "caution": "Some of these results are doubtful; see the notes after them.", "structure": {"cell": {"a": 10.399, "b": 18.656, "c": 8.76, "beta": 116.27}, "sites": [["K", "4a", 0, 0, 0], ["K", "4e", 0, 0.2364, 0.25], ["K", "4e", 0, 0.4965, 0.25], ["Nd", "4e", 0, 0.7433, 0.25], ["As", "8f", 0.2189, 0.379, 0.1067], ["S", "8f", 0.0109, 0.3587, 0.5123], ["S", "8f", 0.1854, 0.1749, 0.6475], ["S", "8f", 0.2006, 0.1701, 0.0607], ["S", "8f", 0.2451, 0.0084, 0.8708]], "relaxed_in": "r²SCAN+rVV10", "starting_structure": "a measured one from the Crystallography Open Database"}, "values": {"conductivity_W_per_m_K": null}, "ground_state": {"method": "r²SCAN+rVV10", "program": "our DFT code", "energy_above_hull_meV_per_atom": 0, "magnetic_order_without_4f_moments": "none"}, "notes_on_the_results": {"notes": ["The conductivity isn't settled, since at 600 K the calculated widths of its phonons are on average 25.6% of their frequencies, counting none as over 100%, and we trust this perturbation theory only up to 8%. Without four-phonon scattering, whose calculated rates are unsure once they are so high, the mean width would be 14.0%. The fitted force constants give no imaginary phonon.", "The solution itself came to 0.31 W/(m K), as a mean over directions. That and the figures below may be far off, and count as no values. In our tests, crystals that were too anharmonic mostly came out at 0.4 to 0.9 times their measured conductivities, but CuI at 4 times. The force constants were fitted to the forces in 70 randomly displaced supercells, with Born charges found by perturbation theory in our DFT code with r²SCAN.", "By direction, the solution came to 0.31 W/(m K) along a, 0.30 along b and 0.27 along c, and its principal values are 0.25, 0.30 and 0.38. The lowest lies 21° from c.", "The heat capacity is 1.49 MJ/(m³ K). In displacements as large as classical thermal motion's, the cubic forces are 27% of the harmonic ones. The strongest bonds set that figure, which says little of a loosely held atom. Over all the modes, most of which carry little heat, the phonons' widths are on average 25.6% of their frequencies, and would be 14.0% without four-phonon scattering. Four-phonon collisions make 40% of the scattering of those that carry the heat.", "Half of the heat is carried by phonons below 80 cm⁻¹, and nine tenths below 418, in a spectrum that reaches 468 and whose widest gap runs from 267 to 380. Half is carried by free paths of over 0.29 nm, in modes that hold 5.2% of the heat capacity. Half is carried by phonons that are faster than 0.97 km/s, and half by those that live longer than 0.33 ps. These medians follow whichever modes still carry the heat, so more scattering can raise them.", "By frequency, in steps of 50 cm⁻¹ from zero, the shares of the heat are 38, 20, 14, 6, 6, 3, 0, 0, 7 and 6%. By branch, counted from the lowest at each wavevector, the first 6 carry 7, 11, 5, 8, 1 and 3%, and the other 78 together 64%.", "These are the 8 modes with the largest shares of the heat on this mesh of 210 wavevectors, each with its number of equivalent wavevectors, its frequency, speed and lifetime, and their joint share: branch 2 at q = (0, 0, 1/7), ×2, 12 cm⁻¹, 2.0 km/s, 6.0 ps, 5.0%; branch 4 at q = (1/5, 1/3, 0), ×4, 31 cm⁻¹, 3.2 km/s, 1.0 ps, 4.0%; branch 3 at q = (0, 1/3, 0), ×2, 17 cm⁻¹, 2.8 km/s, 0.97 ps, 1.6%; branch 1 at q = (1/5, 0, 0), ×2, 13 cm⁻¹, 1.8 km/s, 2.1 ps, 1.6%; branch 1 at q = (0, 1/3, 1/7), ×4, 15 cm⁻¹, 1.7 km/s, 1.5 ps, 1.5%; branch 2 at q = (0, 1/3, 1/7), ×4, 17 cm⁻¹, 1.9 km/s, 1.1 ps, 1.4%; branch 2 at q = (0, 1/3, 0), ×2, 10 cm⁻¹, 1.6 km/s, 2.0 ps, 1.0%; branch 4 at q = (0, 1/3, 1/7), ×4, 26 cm⁻¹, 3.0 km/s, 0.28 ps, 0.9%. The modes nearest Γ also stand for the longer waves that the mesh misses, so their shares, and those of the lowest frequencies, depend on the mesh. The four-phonon rates are sampled at random, so the lifetime and share of a mode that is scattered mostly that way can be far off.", "It would be 21% higher without four-phonon scattering, the same with one isotope of each element, and the same by relaxation times, which treat every collision as resisting the flow. Tunnelling between modes gives 86% of it, or 0.27 W/(m K), which is left out of the shares of the heat above. In grains of 100 nm, whose walls scatter every phonon, it is 0.31 W/(m K), or 100% as much. That includes 0.27 W/(m K) of tunnelling, which was calculated again with the walls' scattering added to the modes' widths. Of the heat in those grains, tunnelling aside, half is carried below 82 cm⁻¹ and nine tenths below 418, and the lowest three branches carry 23%. With tunnelling, the conductivity within such a grain is 0.31 W/(m K) along a, 0.30 along b and 0.27 along c. Tunnelling isn't calculated again for the mean values without four-phonon scattering and with one isotope of each element, but is held at 0.27 W/(m K).", "By the fitted force constants, the lowest optical mode at Γ is 23 cm⁻¹, moving the atoms mostly along b, with 99% of its kinetic energy on K (98% on K1); and the lowest mode of the waves that double the cell, at the zone-boundary point q = (1, 0, 0) ≡ (0, 1, 0), is 17 cm⁻¹, with 47% of its kinetic energy on S (22% on S2 and 15% on S3), 21% on Nd, 19% on As and 13% on K (13% on K2). Under 40 cm⁻¹ the fit can be off by tens of cm⁻¹, and can hide a weak instability. A mode can be low because its atoms are heavy, so these shares needn't show which atom is held most loosely.", "At 600 K its phonons are strongly damped. Heat then also shifts their frequencies, which is left out, and can change the value by a third or more. The 4f levels of Nd, which scatter phonons and hold heat in a real crystal, are left out.", "A separate calculation of its harmonic spectrum, by frozen waves, found no imaginary mode at its own wavevectors."]}, "run_times": {"this_property": ["Drawing of randomly displaced supercells: 2 s on 4 vCPUs (Intel Xeon).", "Our DFT code, r²SCAN+rVV10 single point, 74 runs: from 14 s (84 atoms, 4 k-points) to 2.4 min (140 atoms, 6 k-points) on 16 vCPUs, summing to 50 min.", "Our DFT code, r²SCAN DFPT permittivity and Born charges with their ground state (28 atoms, 3×3×3 k-mesh, 4×4×4 k-mesh for the field's response in a reduced basis): 10 min on 16 vCPUs (Intel Xeon).", "phono3py and FourPhonon, phonon Boltzmann transport with three-phonon scattering and randomly sampled four-phonon processes, after a fit of force constants to given forces (28 atoms, 210 three-phonon q-points): 11 min on 16 vCPUs (AMD EPYC).", "Together these used 19 vCPU-hours."]}}